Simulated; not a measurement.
{"formula": "Na2Ag2TiS4", "space_group": "I-42m", "property": "relaxed structure and formation energy", "method": {"name": "r²SCAN+rVV10", "program": "dft"}, "notes": ["A learned potential took the relaxation's first steps, and DFT finished it. No distortion of lower symmetry was looked for, except any that an order of spins or orbitals brings, so the crystal may be unstable against one.", "The hull is built from a list of measured and predicted phases of these elements, in the same method. Most of those were relaxed by a learned potential and then loosely by DFT, which in a few left the potential's cell as it was.", "In our tests the cohesive energies of 22 transition metals missed by 0.4 eV per atom on average, and a compound carries its elements' errors in proportion.", "The formation energy is relative to bcc Na, fcc Ag, ω-Ti (lower in r²SCAN+rVV10 than its usual form) and orthorhombic S₈.", "Our list of phases has no other structure of this formula, so none was compared.", "r²SCAN+rVV10 puts Cu's and Ag's filled d levels too high, so such a compound's gap is typically 0.6 to 1.1 eV too narrow, and can close."], "caution": "Some of these results are doubtful; see the notes after them.", "structure": {"cell": {"a": 6.046, "c": 11.919}, "sites": [["Na", "4e", 0, 0, 0.2925], ["Ag", "4c", 0, 0.5, 0], ["Ti", "2a", 0, 0, 0], ["S", "8i", 0.2131, 0.2131, 0.1148]], "relaxed_in": "r²SCAN+rVV10", "before_relaxation": {"source": "a calculated one, made by putting other elements into a structure from the Materials Project or the Crystallography Open Database and relaxing it with the learned potential PET-OMat", "space_group": "I-42m", "cell": {"a": 6.062, "c": 12.388}, "sites": [["Na", "4e", 0, 0, 0.2865], ["Ag", "4c", 0, 0.5, 0], ["Ti", "2a", 0, 0, 0], ["S", "8i", 0.2137, 0.2137, 0.1117]]}}, "values": {"formation_energy_eV_per_atom": -1.019, "energy_above_hull_meV_per_atom": 27, "cohesive_energy_eV_per_atom": 3.89, "band_gap_eV": 1.91, "gap_is_direct": false, "least_direct_gap_eV": 2.03, "density_g_per_cm3": 3.34, "volume_Å3_per_atom": 24.21, "magnetic_order": "none", "dimensions_of_bonding": 3, "is_polar": false, "nearest_neighbours_Å": {"Ti–S": 2.28, "Ag–S": 2.56, "Na–S": 2.69}, "neighbours": {"Na": "4 S (2 at 2.69 and 2 at 2.79 Å) [NaS₄, with angles of 81, 108 and 132°]", "Ag": "4 S at 2.56 Å and 2 Ti at 3.02 Å [AgS₄ tetrahedron, angles 95 to 119°]", "Ti": "4 S at 2.28 Å and 4 Ag at 3.02 Å [TiS₄ tetrahedron]", "S": "1 Ti at 2.28 Å, 2 Ag at 2.56 Å and 2 Na at 2.69 and 2.79 Å"}, "shortest_distances_of_other_pairs_Å": {"Na–Ti": 3.49, "Na–Ag": 3.91}, "lowest_mixture_of_other_formulas": [{"formula": "Na2TiS3", "space_group": "C2/m", "share_of_atoms": 0.667, "formation_energy_eV_per_atom": -1.516, "structure_is_by_analogy": true}, {"formula": "Ag2S", "space_group": "P2_1/c", "share_of_atoms": 0.333, "formation_energy_eV_per_atom": -0.107, "structure_is_from": "the Materials Project"}], "energy_above_that_mixture_meV_per_atom": 27}, "notes_on_the_results": {"notes": ["In a separate calculation of its elastic constants at 0 K, a strain lowered the structure's energy, so it came out mechanically unstable. These values are for it undistorted.", "Through its 4 S, Na shares an edge with 1 Ti, and corners with 4 Na (Na–S–Na 106°), 8 Ag and 2 Ti. Through its 4 S, Ag shares edges with 2 Ti, and corners with 8 Na and 4 Ag (Ag–S–Ag 113°). Through its 4 S, Ti shares edges with 2 Na and 4 Ag, and corners with 4 Na.", "No moments survive from a start with parallel spins.", "The band gap is indirect, from the zone-boundary point k = (0.5, 0.5, 0) to the zone-boundary point k = (0, 0, 1). The least direct gap lies at the zone-boundary point k = (0.5, 0.5, 0). Here k is in the reciprocal axes of the conventional cell."], "on_the_method": {"known_error": "On compounds with a large volume per atom in our tests, it missed measured formation enthalpies by 0.06 eV per atom and volumes by 1.7% on average. Its competing phases and elements may have used any of our builds. Put on one zero, their energies agreed within 0.13 meV per atom in nine of ten, but about one magnetic run in fifty ended in another state."}}, "run_times": {"relaxation_and_ground_state": ["The learned potential PET-MAD, first guess at the structure, which DFT may not use (9 atoms): 12 s on 4 vCPUs (Intel Xeon).", "r²SCAN+rVV10 single point, 2 runs (9 atoms): 11 s (200 k-points) and 13 s (75 k-points, spin-polarised) on 4 vCPUs.", "r²SCAN+rVV10 relaxation (9 atoms, 75 k-points, 5 steps): 14 s on 4 vCPUs (AMD EPYC).", "r²SCAN+rVV10 single point with band energies, 3 runs (9 atoms, 75 k-points): from 9 s (bands at 10 k-points) to 16 s (bands at 30 k-points) on 4 vCPUs (Intel Xeon), summing to 41 s.", "Together these used 6.1 vCPU-minutes."]}}